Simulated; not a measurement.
{"material": "amorphous SiO₂/largely crystalline HfO₂ with an oxide layer of Mg, at 10.9×10¹⁴ cations/cm²", "family": "thinner and thicker dipole layers between amorphous silica and largely crystalline hafnia", "design": {"dopant": "Mg", "codopant": null, "share": 50, "cations": 12}, "added_cations_1e14_per_cm2": {"Mg": 10.88}, "method": "Learned potentials made this structure. NEP89 quenched the two films, and PET-MAD relaxed them, and then, with every mass set to 25 u, melted the middle of the stack at 5000 K, held it at 3200 K for 4.5 ps, cooled it to 1400 K in 9 ps and then to 100 K, and relaxed it. r²SCAN at 500 eV (PAW, Γ point, dipole correction) then relaxed it for up to 12 steps, towards 0.12 eV/Å. Atoms tagged 0 stayed where the potentials put them, and those tagged 2 moved as one body. The undoped stacks' and crystalline oxides' values were calculated beforehand in the DFT code, with the same PAW files. A threshold shift is the vacuum step of a blank, which is the same stack with a layer of HfO₂, less this stack's. The blank's layer has as many cations as this one. What HSE06 adds to the blank is taken from a blank with eight. No cell was tested for whether bonds still join the silica to the hafnia.", "check_against_measurements": "At this dose the method failed its check. With La, Al and Y, mean shifts from the blank were 0.37 V off, where predicting no shift gives 0.29, though the three came out in the measured order. From the stack with no layer, which wasn't the check's zero, they were 0.20 V off. The measured values were interpolated or scaled from other doses, and the other elements and quantities are unchecked at this one. Measured with Mg alone, in other stacks: −0.2 V (Ritzenthaler et al., ICICDT 2015) and −0.5 V (Sato et al., VLSI Symposium 2008), both at unknown doses.", "limits": "There is no silicon channel, gate metal or fixed charge, and the layer was put at the interface by hand. The potentials have no explicit long-range electrostatics. PET-MAD's energies favour large dipoles more than r²SCAN's do, so it probably exaggerates differences between layers. The slab's free faces can set its gap. The melt's height is fixed by an assumed volume for each oxide, which the added thickness mostly repeats.", "note": "This is one small glass. Its step scatters from glass to glass by 0.6 to 1.2 V, depending on the layer, so only the mean of many is a prediction. A state's shares are as the DFT code divides it among the atoms, and another division would give other shares.", "zero_of_the_shifts": "The blank only adds HfO₂ to HfO₂, which should shift nothing, yet its vacuum step lies 0.41 ± 0.05 V from that of the stack with no layer, for an unknown cause. So the zero of these shifts is unsure by about that much, and those from the blank were mostly more negative than the measured ones.", "threshold_shift_of_all_cells_V": {"mean": -0.498, "standard_error": 0.091, "cells": 128, "mean_from_the_stack_with_no_layer": -0.088}, "r2SCAN": {"vacuum_step_hafnia_less_silica_eV": -1.69, "slab_gap_eV": 3.899, "highest_filled_state_shares": {"O": 0.94, "Si": 0.02, "Hf": 0.0, "Mg": 0.03}, "lowest_empty_state_shares": {"O": 0.5, "Si": 0.0, "Hf": 0.4, "Mg": 0.1}, "threshold_shift_V": 0.454, "largest_force_left_eV_per_angstrom": 0.108, "dopants": {"Mg": {"effective_coordination_number": 4.15, "oxygen_bond_angstrom": 2.018, "share_of_its_oxygens_on_Si": 0.41, "share_of_its_oxygens_on_Hf": 0.72}}, "Si_O_Si_bridges": 42, "oxygens_on_one_Si": 12, "O_O_bonds": 0}, "structure_from_the_learned_potentials": {"cell_angstrom": [10.5, 10.5, 29.0], "elements": "O Si O O Si Si O O O O O Si O Si O Si O O Si O O O O Si Si O Si O Si O Si O O O Si Si O O Si O O O Si O Si O Si Si Si O O O Si Si O O O Si O O O O O O O Si O O O O O O O O O Hf Hf O O O O O O O O Hf O O O O O O O Hf O O O O O O Hf Hf O O O O Hf O Hf Hf O O O Hf Hf O O O O Hf O O O Hf O Hf O O O Hf Hf Hf O Hf O Hf O Hf Hf Hf Hf O O Hf Mg O O O Mg Mg Mg O Mg O O Mg Mg Mg Mg Mg Mg O O O Mg O O O", "tags": "100000110010011000101101101111001010101110010001001100001110001000001010212211122222122112221212211112211111122111121221112122222222221111221111111111111111111111111111", "positions_angstrom": [[8.372, 9.414, 9.765], [5.124, 1.172, 6.341], [5.323, 3.706, 8.679], [8.865, 1.651, 6.044], [7.66, 2.62, 6.563], [10.136, 1.412, 7.014], [4.767, 1.221, 12.662], [3.907, 0.414, 10.431], [8.237, 4.099, 6.31], [4.528, 6.225, 8.685], [0.537, 7.986, 12.458], [8.641, 9.618, 8.171], [7.549, 8.554, 5.319], [5.176, 1.442, 14.217], [1.987, 9.674, 13.73], [0.167, 6.698, 8.705], [8.772, 8.165, 7.469], [3.753, 8.69, 9.146], [2.866, 10.005, 9.592], [9.89, 0.076, 7.892], [9.489, 4.015, 10.382], [3.156, 3.661, 12.456], [0.75, 8.021, 7.909], [0.246, 6.549, 11.694], [1.106, 9.564, 12.333], [2.434, 0.303, 8.205], [7.166, 8.765, 10.652], [5.315, 5.768, 12.863], [2.25, 4.07, 11.181], [3.352, 4.423, 10.067], [5.025, 7.752, 8.73], [9.002, 6.321, 5.501], [6.24, 2.16, 10.466], [10.246, 2.674, 8.043], [9.418, 1.308, 13.374], [6.013, 2.256, 8.876], [0.08, 0.292, 12.752], [3.163, 4.462, 7.282], [10.287, 2.705, 9.748], [9.52, 5.688, 12.416], [6.366, 10.149, 11.066], [3.552, 1.296, 5.961], [1.809, 5.321, 6.98], [4.58, 9.056, 12.424], [9.44, 5.14, 6.529], [1.423, 5.681, 8.532], [2.34, 0.419, 6.595], [9.027, 4.136, 11.936], [8.935, 7.883, 5.86], [7.305, 10.165, 7.446], [1.723, 9.694, 10.795], [9.562, 2.881, 12.879], [4.047, 4.688, 8.674], [1.264, 8.144, 6.36], [5.156, 1.198, 7.979], [0.493, 4.634, 6.259], [6.239, 7.796, 9.789], [4.81, 10.418, 11.67], [9.554, 1.427, 10.306], [9.471, 5.82, 8.007], [0.996, 1.225, 6.189], [10.416, 8.448, 5.456], [7.447, 4.319, 12.066], [2.024, 6.709, 6.113], [6.22, 2.295, 5.851], [6.49, 9.203, 6.398], [7.465, 2.416, 8.167], [5.609, 8.139, 7.254], [10.284, 7.045, 10.213], [2.268, 9.375, 6.073], [1.28, 2.966, 10.44], [5.518, 10.246, 5.664], [4.467, 4.992, 23.631], [3.012, 1.17, 19.206], [6.951, 10.241, 21.863], [8.426, 3.242, 23.25], [1.912, 7.212, 18.86], [5.542, 8.572, 20.026], [3.948, 8.454, 15.478], [1.701, 3.238, 21.864], [4.469, 8.49, 23.627], [6.948, 3.243, 21.867], [9.674, 3.25, 21.663], [4.469, 1.491, 23.628], [4.668, 5.196, 15.586], [5.836, 4.992, 22.157], [4.427, 10.244, 21.67], [1.739, 0.502, 16.952], [4.623, 3.091, 17.941], [1.702, 6.738, 21.866], [2.027, 1.486, 23.678], [9.721, 1.494, 23.616], [0.448, 8.247, 19.976], [0.588, 4.989, 22.149], [9.885, 10.229, 17.913], [7.281, 8.493, 23.678], [2.026, 4.986, 23.679], [0.535, 1.571, 19.95], [0.124, 8.758, 15.567], [5.607, 1.607, 19.965], [1.207, 0.008, 18.824], [0.591, 8.488, 22.147], [4.423, 6.744, 21.672], [5.899, 4.846, 19.951], [5.71, 7.372, 17.251], [5.955, 0.104, 14.669], [8.737, 1.249, 17.094], [6.931, 2.095, 16.977], [5.773, 9.202, 16.176], [0.592, 1.488, 22.146], [7.282, 1.491, 23.677], [4.904, 10.364, 17.589], [7.761, 9.673, 16.598], [9.223, 8.241, 16.856], [6.725, 3.21, 18.879], [2.027, 8.49, 23.678], [6.428, 7.911, 14.595], [6.95, 6.741, 21.868], [1.704, 10.239, 21.861], [5.472, 3.454, 16.133], [8.32, 1.992, 19.136], [8.497, 4.677, 19.181], [9.72, 4.994, 23.623], [9.961, 3.217, 19.454], [9.722, 8.49, 23.618], [8.427, 6.74, 23.251], [4.422, 3.247, 21.672], [9.674, 6.742, 21.662], [7.28, 4.991, 23.681], [3.172, 3.237, 23.256], [8.428, 10.24, 23.248], [5.839, 1.491, 22.156], [9.677, 10.242, 21.662], [3.174, 10.238, 23.254], [7.784, 7.358, 18.916], [9.378, 6.547, 19.67], [2.73, 9.072, 19.092], [5.77, 6.778, 19.207], [3.173, 6.738, 23.256], [5.84, 8.492, 22.156], [4.489, 10.27, 19.534], [9.828, 3.068, 17.383], [0.495, 5.031, 19.963], [2.041, 8.025, 15.018], [7.086, 9.436, 13.432], [4.131, 1.85, 15.417], [2.096, 7.194, 16.89], [10.363, 6.816, 17.978], [7.143, 6.216, 12.496], [6.624, 6.312, 15.82], [3.519, 1.291, 17.182], [3.75, 6.377, 18.79], [0.786, 0.146, 15.261], [2.722, 6.617, 13.944], [9.609, 1.212, 15.036], [5.622, 3.53, 12.07], [3.742, 5.011, 13.715], [7.821, 1.085, 10.94], [3.91, 2.827, 19.806], [4.646, 7.539, 13.58], [8.863, 4.915, 17.104], [8.54, 6.56, 16.06], [8.034, 0.655, 12.882], [6.858, 4.612, 17.098], [3.943, 6.607, 16.76], [7.625, 8.072, 12.01], [1.434, 5.464, 11.565], [5.954, 2.887, 14.144]]}, "structure_after_r2SCAN": {"cell_angstrom": [10.5, 10.5, 29.0], "elements": "O Si O O Si Si O O O O O Si O Si O Si O O Si O O O O Si Si O Si O Si O Si O O O Si Si O O Si O O O Si O Si O Si Si Si O O O Si Si O O O Si O O O O O O O Si O O O O O O O O O Hf Hf O O O O O O O O Hf O O O O O O O Hf O O O O O O Hf Hf O O O O Hf O Hf Hf O O O Hf Hf O O O O Hf O O O Hf O Hf O O O Hf Hf Hf O Hf O Hf O Hf Hf Hf Hf O O Hf Mg O O O Mg Mg Mg O Mg O O Mg Mg Mg Mg Mg Mg O O O Mg O O O", "tags": "100000110010011000101101101111001010101110010001001100001110001000001010212211122222122112221212211112211111122111121221112122222222221111221111111111111111111111111111", "positions_angstrom": [[8.364, 9.459, 9.762], [5.124, 1.172, 6.341], [5.323, 3.706, 8.679], [8.865, 1.651, 6.044], [7.66, 2.62, 6.563], [10.136, 1.412, 7.014], [4.576, 0.957, 12.609], [3.993, 0.393, 10.321], [8.237, 4.099, 6.31], [4.528, 6.225, 8.685], [0.724, 7.926, 12.422], [8.641, 9.618, 8.171], [7.549, 8.554, 5.319], [5.223, 1.214, 14.035], [2.142, 9.604, 13.642], [0.167, 6.698, 8.705], [8.772, 8.165, 7.469], [3.753, 8.69, 9.146], [2.899, 10.011, 9.546], [9.89, 0.076, 7.892], [9.537, 4.025, 10.404], [2.965, 3.471, 12.451], [0.75, 8.021, 7.909], [0.362, 6.509, 11.646], [1.255, 9.515, 12.253], [2.434, 0.303, 8.205], [7.207, 8.716, 10.638], [5.316, 5.519, 12.591], [2.245, 3.975, 11.121], [3.405, 4.342, 10.073], [5.025, 7.752, 8.73], [9.002, 6.321, 5.501], [6.284, 2.148, 10.466], [10.246, 2.674, 8.043], [9.587, 1.249, 13.259], [6.013, 2.256, 8.876], [0.235, 0.235, 12.653], [3.163, 4.462, 7.282], [10.279, 2.698, 9.73], [9.735, 5.649, 12.483], [6.385, 10.05, 11.162], [3.552, 1.296, 5.961], [1.809, 5.321, 6.98], [4.366, 8.788, 12.07], [9.44, 5.14, 6.529], [1.423, 5.681, 8.532], [2.34, 0.419, 6.595], [9.186, 4.138, 11.986], [8.935, 7.883, 5.86], [7.305, 10.165, 7.446], [1.765, 9.683, 10.712], [9.739, 2.846, 12.879], [4.047, 4.688, 8.674], [1.264, 8.144, 6.36], [5.156, 1.198, 7.979], [0.493, 4.634, 6.259], [6.262, 7.785, 9.765], [4.762, 10.227, 11.578], [9.536, 1.441, 10.314], [9.471, 5.82, 8.007], [0.996, 1.225, 6.189], [10.416, 8.448, 5.456], [7.629, 4.342, 12.224], [2.024, 6.709, 6.113], [6.22, 2.295, 5.851], [6.49, 9.203, 6.398], [7.465, 2.416, 8.167], [5.609, 8.139, 7.254], [10.287, 7.045, 10.216], [2.268, 9.375, 6.073], [1.295, 2.906, 10.33], [5.518, 10.246, 5.664], [4.729, 4.7, 23.271], [3.186, 0.804, 18.98], [7.213, 9.949, 21.503], [8.688, 2.949, 22.89], [2.05, 6.81, 18.571], [5.79, 8.249, 19.686], [4.066, 8.208, 15.194], [1.963, 2.946, 21.504], [4.731, 8.198, 23.268], [7.21, 2.95, 21.508], [9.936, 2.958, 21.303], [4.731, 1.199, 23.268], [4.793, 4.938, 15.35], [6.098, 4.7, 21.798], [4.689, 9.951, 21.311], [1.897, 0.103, 16.766], [4.758, 2.817, 17.709], [1.964, 6.446, 21.507], [2.289, 1.194, 23.318], [9.983, 1.201, 23.256], [0.666, 8.023, 19.603], [0.85, 4.696, 21.79], [9.985, 9.907, 17.673], [7.543, 8.2, 23.319], [2.288, 4.694, 23.32], [0.744, 1.285, 19.605], [0.211, 8.522, 15.316], [5.836, 1.313, 19.641], [1.332, -0.402, 18.617], [0.853, 8.195, 21.787], [4.685, 6.451, 21.312], [6.143, 4.574, 19.635], [5.839, 7.121, 16.937], [6.037, -0.141, 14.401], [8.882, 0.96, 16.859], [7.091, 1.833, 16.75], [5.853, 8.928, 15.863], [0.854, 1.195, 21.787], [7.544, 1.198, 23.318], [5.078, 10.083, 17.287], [7.907, 9.394, 16.142], [9.312, 7.954, 16.586], [6.898, 2.855, 18.643], [2.289, 8.197, 23.318], [6.534, 7.579, 14.239], [7.212, 6.449, 21.508], [1.966, 9.947, 21.502], [5.595, 3.21, 15.925], [8.556, 1.715, 18.861], [8.724, 4.397, 18.911], [9.982, 4.701, 23.264], [10.207, 2.948, 19.097], [9.984, 8.198, 23.259], [8.689, 6.447, 22.891], [4.684, 2.954, 21.313], [9.936, 6.45, 21.302], [7.542, 4.699, 23.321], [3.434, 2.945, 22.897], [8.69, 9.948, 22.888], [6.101, 1.198, 21.796], [9.939, 9.95, 21.302], [3.436, 9.945, 22.894], [7.978, 7.094, 18.514], [9.507, 6.238, 19.332], [2.96, 8.694, 18.825], [5.92, 6.455, 18.857], [3.435, 6.445, 22.897], [6.102, 8.2, 21.796], [4.624, 9.87, 19.209], [10.008, 2.814, 17.082], [0.797, 4.79, 19.589], [2.113, 7.836, 14.768], [7.465, 9.314, 13.425], [4.243, 1.623, 15.269], [2.217, 6.96, 16.621], [10.49, 6.482, 17.656], [7.173, 6.241, 12.609], [6.737, 6.018, 15.57], [3.64, 0.991, 16.976], [3.921, 6.051, 18.453], [0.916, -0.059, 15.09], [2.786, 6.396, 13.755], [9.773, 1.047, 14.909], [5.849, 3.601, 11.949], [3.773, 4.776, 13.565], [7.82, 1.007, 10.912], [4.064, 2.466, 19.52], [4.642, 7.319, 13.243], [9.026, 4.644, 16.766], [8.655, 6.298, 15.715], [8.2, 0.583, 12.812], [7.008, 4.371, 16.843], [4.058, 6.398, 16.431], [7.798, 7.996, 11.92], [1.52, 5.438, 11.4], [6.036, 2.636, 13.923]]}, "run_times": ["melt and quench of 2 cells with the learned potential PET-MAD, 64 runs (168 atoms): 2,048 to 5,435 s each on 4 vCPUs (AMD EPYC, Intel Xeon).", "r²SCAN relaxation, 128 runs (168 atoms): 111 to 1,016 s each on 16 vCPUs (AMD EPYC, Intel Xeon).", "HSE06 single point, 4 runs (168 atoms): 385 to 671 s each on 16 vCPUs (AMD EPYC, Intel Xeon)."]}